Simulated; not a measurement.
{"formula": "FrZnBr3", "space_group": "C2/m", "property": "relaxed structure and formation energy", "method": {"name": "r²SCAN+rVV10", "program": "dft", "known_error": "On compounds with a large volume per atom in our tests, it missed measured formation enthalpies by 0.06 eV per atom and volumes by 1.7% on average."}, "notes": ["A learned potential took the relaxation's first steps, and DFT finished it. No distortion of lower symmetry was looked for, except any that an order of spins or orbitals brings, so the crystal may be unstable against one.", "The values with spin–orbit coupling rest on a further run, with no atom moved. All the others leave it out.", "The hull is built from a list of measured and predicted phases of these elements, in the same method. Most of those were relaxed by a learned potential and then loosely by DFT, which in a few left the potential's cell as it was.", "A label such as Br1 counts that element's sites, in the structure's order.", "The formation energy is relative to bcc Fr (a calculated form, as the solid has never been made), hcp Zn and solid Br₂.", "Nearly all the compounds of Fr from which the hull is built are copies of like elements' compounds, so a missing competing phase is likelier than usual.", "Francium has no stable isotope, so this crystal is radioactive.", "The gap of a halide in r²SCAN+rVV10 is typically 25 to 35% too narrow, by our tests.", "With spin–orbit coupling a gap in r²SCAN+rVV10 is usually too narrow, so it needn't be nearer the real one than the gap without."], "values": {"formation_energy_eV_per_atom": -1.458, "energy_above_hull_meV_per_atom": 0, "band_gap_eV": 4.15, "gap_is_direct": true, "least_direct_gap_eV": 4.15, "density_g_per_cm3": 4.96, "volume_Å3_per_atom": 35.34, "magnetic_order": "none", "formation_energy_with_spin_orbit_eV_per_atom": -1.455, "band_gap_with_spin_orbit_eV": 4.02, "least_direct_gap_with_spin_orbit_eV": 4.02, "dimensions_of_bonding": 3, "is_polar": false, "nearest_neighbours_Å": {"Zn–Br": 2.36, "Fr–Br": 3.7}, "neighbours": {"Fr": "10 Br at 3.70 to 4.08 Å", "Zn": "4 Br (2 at 2.36 and 2 at 2.47 Å) [ZnBr₄ tetrahedron, angles 97 to 114°]", "Br1": "2 Zn at 2.47 Å (83° apart) and 2 Fr at 3.85 and 3.93 Å", "Br2": "1 Zn at 2.36 Å and 4 Fr at 3.70 to 4.08 Å"}, "shortest_distances_of_other_pairs_Å": {"Zn–Zn": 3.28}, "lowest_mixture_of_other_formulas": [{"formula": "Fr2ZnBr4", "space_group": "Pnma", "share_of_atoms": 0.7, "formation_energy_eV_per_atom": -1.649, "structure_is_by_analogy": true}, {"formula": "ZnBr2", "space_group": "I4_1/acd", "share_of_atoms": 0.3, "formation_energy_eV_per_atom": -1.011, "structure_is_from": "the Materials Project"}], "energy_above_that_mixture_meV_per_atom": 0}, "structure": {"cell": {"a": 11.791, "b": 10.193, "c": 5.881, "beta": 89.86}, "sites": [["Fr", "4i", 0.1755, 0, 0.7357], ["Zn", "4g", 0, 0.339, 0], ["Br", "4i", 0.3911, 0, 0.2254], ["Br", "8j", 0.1175, 0.2126, 0.2394]], "relaxed_in": "r²SCAN+rVV10", "before_relaxation": {"source": "a guess, made by putting other elements into another crystal's structure, with its cell estimated from like compounds, by learned potentials and a fit to DFT's volumes", "space_group": "C2/m", "cell": {"a": 12.436, "b": 10.274, "c": 5.883, "beta": 90.64}, "sites": [["Fr", "4i", 0.1843, 0, 0.7369], ["Zn", "4g", 0, 0.3361, 0], ["Br", "4i", 0.3945, 0, 0.22], ["Br", "8j", 0.1175, 0.2102, 0.2359]]}}, "notes_on_the_results": {"notes": ["Through its 4 Br, Zn shares an edge with 1 Zn. That count leaves out Fr.", "Another structure of this formula, one built by analogy with a form of CsMgBr₃, in space group P6_3/mmc, lies 20 meV per atom above the crystal.", "The relaxed crystal is itself among the listed phases, one built by analogy with a form of CsZnBr₃.", "No moments survive from a start with parallel spins.", "The band gap is direct, at Γ."]}, "run_times": {"relaxation_and_ground_state": ["The learned potential PET-MAD, first guess at the structure, which DFT may not use (10 atoms): 12 s on 4 vCPUs (AMD EPYC).", "r²SCAN+rVV10 single point, 2 runs (10 atoms): 20 s (16 k-points) and 66 s (30 k-points, spin-polarised) on 4 vCPUs (Intel Xeon).", "r²SCAN+rVV10 relaxation, 2 runs (10 atoms): 29 s (120 k-points, 2 steps) and 54 s (30 k-points, 11 steps) on 16 vCPUs.", "r²SCAN+rVV10 single point with band energies (10 atoms, 30 k-points, bands at 64 k-points): 18 s on 16 vCPUs (Intel Xeon).", "r²SCAN+rVV10 single point with band energies (10 atoms, 30 k-points, bands at 5 k-points): 23 s on 4 vCPUs (Intel Xeon).", "r²SCAN+rVV10+SOC single point with band energies, 2 runs (10 atoms, 16 k-points): 61 s (bands at 11 k-points) and 3.5 min (with a search for the band edges over many further k-points) on 16 vCPUs (Intel Xeon).", "Together these used 1.8 vCPU-hours."]}}